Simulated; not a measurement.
{"formula": "CaLaNi", "space_group": "Cmcm", "property": "electric field gradients and quadrupole couplings", "method": {"name": "r²SCAN", "program": "our DFT code", "known_error": "In our tests on 74 crystals, 83 quadrupole couplings of various elements lay typically 10% from the measured ones, and within 25% four times in five, though small ones can be far off."}, "notes": ["The gradients are for atoms at rest. Vzz is the tensor's principal value of largest size. A coupling is the size of eQVzz/h, for the isotope's tabulated quadrupole moment Q (Stone, IAEA, INDC(NDS)-0833, 2021).", "The gradient at Ni is less sure than the known error says. In our repeats of gradients over 0.3 × 10²¹ V/m² that passed our other checks, our DFT code's and VASP's sizes differed by over a quarter at 17 of 48 sites of Ni and 12 of 44 of Ir, against 4% of all others."], "caution": "Some of these results are doubtful; see the notes after them.", "values": {"sites": {"Ca": {"Vzz_1e21_V_per_m2": -1.32, "asymmetry": 0.75, "isotope": "43Ca", "quadrupole_coupling_size_MHz": 1.3, "highest_NQR_line_MHz": 0.261}, "La": {"Vzz_1e21_V_per_m2": 4.5, "asymmetry": 0.19, "Vzz_axis": "along b", "isotope": "139La", "quadrupole_coupling_size_MHz": 22.4, "highest_NQR_line_MHz": 4.79}, "Ni": {"Vzz_1e21_V_per_m2": 4.79, "asymmetry": 0.61, "isotope": "61Ni", "quadrupole_coupling_size_MHz": 18.8, "highest_NQR_line_MHz": 9.95}}}, "structure": {"cell": {"a": 3.889, "b": 22.058, "c": 4.125}, "sites": [["Ca", "4c", 0, 0.189, 0.25], ["La", "4c", 0, 0.4321, 0.25], ["Ni", "4c", 0, 0.0378, 0.25]], "relaxed_in": "r²SCAN", "starting_structure": "a calculated one from the Alexandria database"}, "ground_state": {"method": "r²SCAN", "program": "our DFT code", "energy_above_hull_meV_per_atom": 1, "magnetic_order": "none"}, "notes_on_the_results": {"notes": ["At Ca and Ni, a coarser mesh of k-points may change the gradient by up to a quarter, or by 0.04 × 10²¹ V/m² where it is small."]}, "run_times": {"this_property": ["Our DFT code, r²SCAN single point with electric field gradients, 2 runs (6 atoms): 15 s (1,404 k-points) and 24 s (2,520 k-points) on 16 vCPUs."]}}